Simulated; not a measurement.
{"formula": "YSc4Ga5", "space_group": "P4/mmm", "property": "Bader charges", "method": {"name": "r²SCAN, with Bader's analysis of the density", "program": "our DFT code", "known_error": "In our tests on over 100 crystals, our DFT code's and VASP's mean charges of an element differed by 0.01 e in the median, and by about 0.3 e at most, in perchlorates, where our DFT code's match a calculation with all the electrons."}, "notes": ["Sites are numbered by element in the order of the structure's list, and are given only where an element's atoms differ by 0.05 e or more.", "A Bader charge is not an oxidation state: in a salt it's usually smaller, and in an alloy it also counts how the atoms share the space.", "Our own script averages the atoms' charges, and gives any maximum of the density on a bond between two like atoms of a non-metal or metalloid to those atoms.", "Electrons between the atoms, as in an electride, count as an atom's unless the density has a maximum there."], "values": {"mean_charges_e": {"Y": 1.38, "Sc": 1.37, "Ga": -1.38}, "charges_of_unlike_sites_e": {"Ga1": -1.37, "Ga2": -1.41, "Ga3": -1.35}, "mean_basin_volumes_Å3": {"Y": 17.0, "Sc": 12.3, "Ga": 25.6}}, "structure": {"cell": {"a": 3.393, "c": 16.859}, "sites": [["Y", "1a", 0, 0, 0], ["Sc", "2g", 0, 0, 0.2095], ["Sc", "2g", 0, 0, 0.4034], ["Ga", "1d", 0.5, 0.5, 0.5], ["Ga", "2h", 0.5, 0.5, 0.1139], ["Ga", "2h", 0.5, 0.5, 0.3068]], "relaxed_in": "r²SCAN", "starting_structure": "a calculated one from the Alexandria database"}, "ground_state": {"method": "r²SCAN", "program": "our DFT code", "energy_above_hull_meV_per_atom": 74, "magnetic_order": "none"}, "run_times": {"this_property": ["Our DFT code, r²SCAN single point with Bader charges (10 atoms, 484 k-points): 22 s on 4 vCPUs (AMD EPYC)."]}}